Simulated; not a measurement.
{"formula": "TiO2", "space_group": "I4_1/amd", "property": "relaxed structure and ground state", "method": {"name": "LDA", "program": "dft", "in_general": "The crystal is relaxed with density functional theory in a plane-wave PAW code, using LDA, the local density approximation, with spin. DFT starts from a learned potential's guess (PET-MAD or PET-OMat) where that lies near the starting structure, and from the starting structure too where the guess goes far. A few collinear magnetic orders are tried wherever a moment survives, and the relaxation keeps the starting symmetry unless such an order lowers it. All this is at 0 K, for perfectly ordered crystals, without zero-point energy, spin–orbit coupling, a Hubbard U or long-range dispersion forces.", "caveats": ["Its PAW files were made for PBE, and in tests two programs' LDA formation energies typically differed by 0.01 eV per atom, and by 0.02 in oxides."]}, "values": {"volume_Å3_per_atom": 11.02, "density_g_per_cm3": 4.01, "formation_energy_eV_per_atom": -3.4, "band_gap_eV": 2.08, "least_direct_gap_eV": 2.44, "magnetic_order": "none"}, "structure": {"origin_choice": 2, "cell": {"a": 3.74, "c": 9.455}, "sites": [["Ti", "4a", 0, 0.75, 0.125], ["O", "8e", 0, 0.25, 0.083]], "relaxed_in": "LDA", "starting_structure": "a measured one from the Crystallography Open Database", "before_relaxation": {"space_group": "I4_1/amd", "origin_choice": 2, "cell": {"a": 3.785, "c": 9.52}, "sites": [["Ti", "4a", 0, 0.75, 0.125], ["O", "8e", 0, 0.25, 0.0852]]}}, "measured": ["Measured at 298 K: a = 3.785 Å and c = 9.520 Å (Rezaee et al., CrystEngComm, 2011; COD 7206075). The relaxed volume is 3.0% smaller. In the measured cell, the relaxed fractional coordinates put every atom within 0.03 Å of its measured place."], "notes_on_the_results": {"notes": ["Relaxed TiO₂: space group I4_1/amd, 6 atoms in the primitive cell, 11.02 Å³ per atom, 4.01 g/cm³", "Neighbours: Ti has 6 O (4 at 1.91 and 2 at 1.97 Å) [TiO₆ octahedron, angles 78 to 102°]. O has 3 Ti (2 at 1.91 and 1 at 1.97 Å). The shortest Ti–Ti distance is 3.01 Å.", "Formation energy: −3.400 eV per atom, from ω-Ti (space group P6/mmm; LDA puts this form 24 meV per atom lower than hcp Ti) and O₂ molecules.", "Magnetism: no moments survive from a start with parallel spins.", "Band gap (LDA): 2.08 eV, indirect, from a point near k = (0.44, 0.44, 0) to Γ. The least direct gap is 2.44 eV, at a point near k = (0, 0, 0.56). Here k is in the reciprocal axes of the conventional cell."]}, "run_times": {"this_calculation": ["LDA single point, 2 runs (6 atoms): 3 s (147 k-points, spin-polarised) and 4 s (576 k-points) on 4 vCPUs (AMD EPYC).", "LDA relaxation (6 atoms, 147 k-points, 7 steps): 4 s on 4 vCPUs (AMD EPYC).", "LDA single point with band energies, 2 runs (6 atoms, 147 k-points): 3 s (bands at 16 k-points) and 4 s (bands at 100 k-points) on 4 vCPUs (AMD EPYC).", "Together these used 72 vCPU-seconds."]}}